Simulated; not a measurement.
{"material": "amorphous SiO₂/largely crystalline HfO₂ with an oxide layer of 50% Bi and 50% Ge", "family": "dipole layers between amorphous silica and largely crystalline hafnia", "design": {"dopant": "Ge", "codopant": "Bi", "share": 50}, "added_cations_1e14_per_cm2": {"Bi": 3.63, "Ge": 3.63}, "method": "Learned potentials made this structure. NEP89 quenched the two films, and PET-MAD relaxed them, and then, with every mass set to 25 u, melted the middle of the stack at 5000 K, held it at 3200 K for 4.5 ps, cooled it to 1400 K in 9 ps and then to 100 K, and relaxed it. r²SCAN at 500 eV (PAW, Γ point, dipole correction) then relaxed it for up to 12 steps, towards 0.12 eV/Å. Atoms tagged 0 stayed where the potentials put them, and those tagged 2 moved as one body. The undoped stacks' and crystalline oxides' values were calculated beforehand in the DFT code, with the same PAW files. A threshold shift is the vacuum step of a blank, which is the same stack with a layer of HfO₂, less this stack's.", "check_against_measurements": "This method missed its check: for six elements, differences between mean shifts were 0.32 V off, where 0.25 was allowed and predicting no change gives 0.44. That supports a large change's direction, and not its size. The other quantities are unchecked. No measured shift was compared for Bi. No measured shift was compared for Ge.", "limits": "There is no silicon channel, gate metal or fixed charge, and the layer was put at the interface by hand. The potentials have no explicit long-range electrostatics. PET-MAD's energies favour large dipoles more than r²SCAN's do, so it probably exaggerates differences between layers. The slab's free faces can set its gap. The melt's height is fixed by an assumed volume for each oxide, which the added thickness mostly repeats.", "note": "This is one small glass. Its step scatters from glass to glass by 0.6 to 1.2 V, depending on the layer, so only the mean of many is a prediction. A state's shares are as the DFT code divides it among the atoms, and another division would give other shares.", "zero_of_the_shifts": "The blank only adds HfO₂ to HfO₂, which should shift nothing, yet its vacuum step lies 0.26 ± 0.05 V from that of the stack with no layer, for an unknown cause. So the zero of these shifts is unsure by about that much, and those from the blank were mostly more negative than the measured ones.", "threshold_shift_of_all_cells_V": {"mean": -0.493, "standard_error": 0.067, "cells": 128, "mean_from_the_stack_with_no_layer": -0.228}, "r2SCAN": {"vacuum_step_hafnia_less_silica_eV": -0.22, "slab_gap_eV": 3.353, "highest_filled_state_shares": {"O": 0.95, "Si": 0.0, "Hf": 0.05, "Ge": 0.0, "Bi": 0.0}, "lowest_empty_state_shares": {"O": 0.49, "Si": 0.01, "Hf": 0.04, "Ge": 0.06, "Bi": 0.4}, "threshold_shift_V": -1.407, "largest_force_left_eV_per_angstrom": 0.098, "dopants": {"Bi": {"effective_coordination_number": 4.31, "oxygen_bond_angstrom": 2.272, "share_of_its_oxygens_on_Si": 0.21, "share_of_its_oxygens_on_Hf": 0.5}, "Ge": {"effective_coordination_number": 3.97, "oxygen_bond_angstrom": 1.757, "share_of_its_oxygens_on_Si": 0.13, "share_of_its_oxygens_on_Hf": 0.6}}, "Si_O_Si_bridges": 45, "oxygens_on_one_Si": 6, "O_O_bonds": 0}, "structure_from_the_learned_potentials": {"cell_angstrom": [10.5, 10.5, 30.0], "elements": "O O O Si O Si Si Si O O O O O O Si O Si Si O O O O O O Si O Si O O Si Si Si O Si O O O Si Si O O O O O O O O Si O O O Si O Si O O O O O O Si O Si O Si O Si O Si O Si O O O O O O O Hf O O O O O O Hf Hf Hf O Hf O Hf O O Hf O O O O O O O O O O Hf O O Hf O O O O Hf O Hf Hf O O O O Hf O Hf O O Hf O O O Hf Hf O O Hf Hf Hf Hf O Hf Hf O O Hf O Ge Ge O O O O Ge O O O O Bi O O Ge O O Bi Bi O Bi", "tags": "1010001111111110011110001100010101011111001110111010111000000010011100001121121121221222111112221212112112221122111122222121122111112122222122211111111111111111111111", "positions_angstrom": [[4.456, 9.902, 17.16], [4.009, 0.845, 6.024], [10.303, 0.086, 11.674], [4.506, 9.771, 6.139], [3.148, 3.468, 6.491], [2.521, 4.906, 7.088], [3.141, 5.025, 10.062], [9.084, 2.971, 9.516], [5.651, 0.221, 12.653], [9.527, 5.677, 10.99], [9.271, 2.204, 12.822], [8.905, 8.674, 12.828], [1.682, 5.366, 10.736], [5.423, 7.895, 11.879], [5.27, 1.582, 13.491], [4.399, 2.02, 8.384], [7.486, 9.611, 6.33], [4.223, 2.118, 9.974], [3.913, 2.089, 12.792], [3.175, 1.01, 10.551], [7.948, 3.513, 10.545], [7.993, 0.663, 6.189], [10.472, 0.589, 6.573], [8.596, 8.468, 5.916], [6.228, 0.396, 11.141], [6.88, 5.926, 10.95], [9.773, 7.464, 6.472], [3.448, 8.718, 5.428], [9.188, 4.302, 8.601], [2.795, 1.076, 12.142], [3.411, 1.947, 7.086], [8.107, 4.942, 11.32], [0.634, 7.739, 5.582], [10.441, 1.696, 11.836], [2.069, 1.305, 7.745], [2.814, 10.116, 12.775], [0.474, 6.893, 12.759], [8.969, 9.685, 11.568], [0.481, 6.382, 11.201], [8.042, 4.538, 12.903], [2.666, 6.396, 6.38], [0.243, 10.16, 8.969], [8.948, 8.782, 10.222], [3.608, 3.536, 10.425], [1.42, 1.897, 12.43], [9.349, 5.873, 6.399], [5.752, 9.829, 10.052], [9.907, 7.71, 13.764], [0.781, 7.733, 10.32], [8.902, 1.745, 8.467], [5.705, 1.839, 10.605], [9.834, 4.478, 7.113], [4.18, 6.039, 10.748], [8.134, 3.054, 13.596], [10.338, 2.522, 10.439], [1.863, 9.152, 7.268], [10.144, 7.732, 8.049], [6.03, 9.548, 5.557], [9.42, 3.087, 6.307], [0.948, 4.583, 7.262], [9.185, 1.55, 6.867], [3.348, 5.159, 8.445], [5.576, 6.85, 10.636], [7.209, 9.273, 7.893], [2.166, 7.961, 6.153], [6.606, 2.478, 13.548], [10.311, 8.631, 9.364], [8.651, 3.044, 15.124], [1.078, 0.036, 7.629], [4.611, 9.432, 7.736], [5.838, 8.989, 8.691], [5.655, 7.423, 9.08], [3.201, 1.014, 20.28], [8.89, 6.756, 14.557], [1.733, 4.344, 24.52], [9.344, 3.7, 17.442], [9.058, 9.834, 19.936], [4.172, 0.835, 24.57], [0.698, 9.458, 16.498], [9.928, 6.001, 18.699], [1.768, 2.597, 22.563], [7.005, 10.137, 15.804], [1.732, 0.844, 24.516], [6.985, 7.838, 24.521], [2.08, 0.154, 15.832], [5.61, 4.338, 23.047], [0.362, 4.34, 23.044], [8.278, 6.087, 24.144], [0.557, 4.171, 20.955], [6.951, 2.747, 20.469], [0.893, 9.889, 18.708], [4.721, 4.364, 18.693], [3.971, 3.398, 14.973], [4.175, 4.337, 24.571], [5.61, 0.836, 23.048], [9.423, 0.84, 24.572], [0.715, 8.089, 20.751], [1.77, 9.588, 22.562], [8.178, 4.512, 20.627], [9.426, 4.339, 24.57], [3.638, 9.165, 19.482], [9.19, 8.784, 17.326], [9.741, 2.592, 22.754], [4.824, 8.705, 14.586], [1.054, 2.875, 15.721], [8.276, 9.586, 24.146], [9.746, 9.592, 22.757], [4.493, 2.586, 22.757], [7.192, 9.382, 20.471], [5.663, 4.31, 20.868], [7.02, 6.089, 22.561], [9.744, 6.089, 22.751], [4.846, 6.309, 19.292], [2.831, 1.996, 15.92], [5.924, 7.906, 20.993], [9.763, 4.158, 19.474], [8.275, 2.589, 24.147], [4.495, 9.586, 22.754], [7.021, 9.583, 22.564], [6.985, 4.341, 24.517], [1.734, 7.837, 24.514], [10.048, 0.894, 19.086], [1.771, 6.085, 22.558], [10.041, 7.942, 19.142], [0.66, 0.846, 20.903], [4.495, 6.086, 22.754], [0.359, 0.842, 23.047], [8.649, 2.208, 19.626], [6.076, 0.721, 20.754], [6.848, 5.011, 18.448], [1.977, 9.73, 20.469], [1.973, 2.715, 20.466], [9.426, 7.837, 24.567], [8.102, 7.532, 19.763], [0.362, 7.838, 23.042], [5.613, 7.836, 23.047], [3.026, 6.086, 24.143], [3.025, 2.588, 24.146], [4.175, 7.836, 24.571], [6.704, 6.099, 20.326], [3.026, 9.585, 24.145], [7.018, 2.587, 22.564], [6.982, 0.837, 24.517], [4.638, 0.67, 18.894], [0.285, 8.641, 14.736], [4.633, 4.923, 15.346], [5.247, 10.015, 15.631], [5.711, 2.472, 18.888], [7.811, 0.288, 11.361], [9.91, 0.914, 16.946], [4.414, 6.202, 14.187], [9.946, 2.564, 16.257], [3.141, 4.039, 19.74], [3.557, 1.954, 17.706], [6.442, 5.091, 15.351], [6.711, 7.564, 16.566], [3.519, 8.12, 12.967], [4.051, 5.183, 16.979], [6.624, 9.781, 18.538], [7.461, 9.058, 17.138], [4.769, 1.064, 14.978], [0.7, 2.585, 18.918], [6.616, 7.052, 14.268], [8.144, 5.516, 16.852], [1.464, 7.862, 17.455], [3.724, 7.694, 17.902]]}, "structure_after_r2SCAN": {"cell_angstrom": [10.5, 10.5, 30.0], "elements": "O O O Si O Si Si Si O O O O O O Si O Si Si O O O O O O Si O Si O O Si Si Si O Si O O O Si Si O O O O O O O O Si O O O Si O Si O O O O O O Si O Si O Si O Si O Si O Si O O O O O O O Hf O O O O O O Hf Hf Hf O Hf O Hf O O Hf O O O O O O O O O O Hf O O Hf O O O O Hf O Hf Hf O O O O Hf O Hf O O Hf O O O Hf Hf O O Hf Hf Hf Hf O Hf Hf O O Hf O Ge Ge O O O O Ge O O O O Bi O O Ge O O Bi Bi O Bi", "tags": "1010001111111110011110001100010101011111001110111010111000000010011100001121121121221222111112221212112112221122111122222121122111112122222122211111111111111111111111", "positions_angstrom": [[4.714, 10.019, 17.241], [4.009, 0.845, 6.024], [10.374, 0.113, 11.638], [4.506, 9.771, 6.139], [3.148, 3.468, 6.491], [2.521, 4.906, 7.088], [3.19, 5.031, 10.073], [9.112, 2.972, 9.523], [5.74, 0.277, 12.652], [9.605, 5.705, 11.016], [9.367, 2.223, 12.813], [9.018, 8.758, 12.882], [1.744, 5.389, 10.757], [5.487, 7.922, 11.87], [5.386, 1.638, 13.51], [4.399, 2.02, 8.384], [7.486, 9.611, 6.33], [4.269, 2.123, 9.981], [3.999, 2.113, 12.837], [3.267, 1.0, 10.59], [8.01, 3.533, 10.576], [7.993, 0.663, 6.189], [10.472, 0.589, 6.573], [8.596, 8.468, 5.916], [6.283, 0.422, 11.126], [6.958, 5.95, 10.95], [9.773, 7.464, 6.472], [3.448, 8.718, 5.428], [9.188, 4.302, 8.601], [2.893, 1.078, 12.185], [3.411, 1.947, 7.086], [8.183, 4.969, 11.344], [0.634, 7.739, 5.582], [10.528, 1.717, 11.819], [2.069, 1.305, 7.745], [2.92, 10.122, 12.818], [0.587, 6.99, 12.749], [9.036, 9.718, 11.58], [0.556, 6.421, 11.215], [8.155, 4.571, 12.928], [2.666, 6.396, 6.38], [0.243, 10.16, 8.969], [8.995, 8.76, 10.266], [3.637, 3.535, 10.424], [1.508, 1.906, 12.409], [9.349, 5.873, 6.399], [5.786, 9.853, 10.041], [10.072, 7.82, 13.794], [0.843, 7.738, 10.279], [8.902, 1.745, 8.467], [5.77, 1.866, 10.577], [9.834, 4.478, 7.113], [4.255, 6.018, 10.754], [8.272, 3.089, 13.632], [10.396, 2.532, 10.412], [1.863, 9.152, 7.268], [10.144, 7.732, 8.049], [6.03, 9.548, 5.557], [9.42, 3.087, 6.307], [0.948, 4.583, 7.262], [9.185, 1.55, 6.867], [3.348, 5.159, 8.445], [5.632, 6.856, 10.652], [7.209, 9.273, 7.893], [2.166, 7.961, 6.153], [6.742, 2.509, 13.577], [10.332, 8.626, 9.369], [8.846, 3.091, 15.141], [1.078, 0.036, 7.629], [4.611, 9.432, 7.736], [5.838, 8.989, 8.691], [5.655, 7.423, 9.08], [3.495, 1.182, 20.334], [9.088, 6.84, 14.597], [2.084, 4.546, 24.597], [9.58, 3.848, 17.49], [9.35, 10.011, 20.011], [4.522, 1.037, 24.647], [0.921, 9.589, 16.53], [10.186, 6.172, 18.734], [2.119, 2.8, 22.64], [7.207, 10.258, 15.81], [2.082, 1.046, 24.593], [7.335, 8.041, 24.598], [2.305, 0.28, 15.876], [5.96, 4.54, 23.124], [0.712, 4.543, 23.121], [8.628, 6.29, 24.221], [0.864, 4.354, 21.011], [7.251, 2.932, 20.544], [1.153, 10.034, 18.767], [5.026, 4.55, 18.765], [4.226, 3.486, 15.009], [4.525, 4.539, 24.648], [5.96, 1.039, 23.125], [9.773, 1.042, 24.649], [1.004, 8.27, 20.819], [2.121, 9.791, 22.639], [8.484, 4.7, 20.676], [9.776, 4.541, 24.647], [3.912, 9.318, 19.556], [9.433, 8.933, 17.378], [10.091, 2.794, 22.831], [4.973, 8.761, 14.688], [1.265, 3.006, 15.781], [8.626, 9.789, 24.223], [10.096, 9.794, 22.834], [4.843, 2.789, 22.834], [7.484, 9.581, 20.546], [5.983, 4.505, 20.944], [7.37, 6.292, 22.638], [10.094, 6.292, 22.828], [5.122, 6.49, 19.37], [3.05, 2.122, 15.975], [6.236, 8.103, 21.067], [10.064, 4.328, 19.536], [8.625, 2.791, 24.224], [4.845, 9.788, 22.831], [7.371, 9.786, 22.64], [7.335, 4.543, 24.594], [2.084, 8.04, 24.591], [10.338, 1.074, 19.154], [2.121, 6.288, 22.635], [10.317, 8.127, 19.223], [0.964, 1.035, 20.963], [4.845, 6.289, 22.831], [0.709, 1.045, 23.124], [8.949, 2.387, 19.709], [6.384, 0.911, 20.833], [7.132, 5.2, 18.526], [2.262, 9.909, 20.535], [2.262, 2.889, 20.536], [9.776, 8.039, 24.644], [8.388, 7.725, 19.828], [0.712, 8.04, 23.119], [5.963, 8.039, 23.124], [3.376, 6.288, 24.22], [3.375, 2.791, 24.222], [4.525, 8.038, 24.648], [7.0, 6.294, 20.409], [3.376, 9.788, 24.222], [7.368, 2.79, 22.641], [7.332, 1.04, 24.594], [4.921, 0.853, 18.956], [0.463, 8.748, 14.758], [4.89, 5.008, 15.401], [5.444, 10.097, 15.681], [5.991, 2.652, 18.964], [7.87, 0.301, 11.332], [10.126, 1.06, 17.018], [4.658, 6.239, 14.191], [10.148, 2.698, 16.3], [3.46, 4.174, 19.807], [3.83, 2.062, 17.732], [6.694, 5.229, 15.448], [6.957, 7.726, 16.636], [3.676, 8.125, 13.08], [4.317, 5.284, 17.031], [6.919, 9.989, 18.593], [7.707, 9.237, 17.181], [4.921, 1.117, 15.001], [0.996, 2.755, 18.973], [6.844, 7.149, 14.365], [8.443, 5.715, 16.969], [1.724, 8.034, 17.463], [3.988, 7.859, 17.981]]}, "run_times": ["melt and quench of 2 cells with the learned potential PET-MAD, 64 runs (166 atoms): 2,166 to 7,622 s each on 4 vCPUs (AMD EPYC, Intel Xeon).", "r²SCAN relaxation, 128 runs (166 atoms): 136 to 1,329 s each on 16 vCPUs (AMD EPYC, Intel Xeon).", "HSE06 single point, 4 runs (166 atoms): 404 to 640 s each on 16 vCPUs (AMD EPYC, Intel Xeon)."]}